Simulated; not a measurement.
{"formula": "Ba3Bi2", "space_group": "R-3c", "property": "band gap", "method": {"name": "HSE06, without phonons or spin–orbit coupling, but for the values that name the coupling", "program": "dft", "known_error": "In our tests on 56 compounds of Tl, Pb or Bi, HSE06 without spin–orbit coupling missed the measured gap by 0.5 eV on average, and was usually too wide."}, "notes": ["The change that spin–orbit coupling makes to the gap is from HSE06 made self-consistent with it.", "In our tests on 16 gaps under 4 eV, HSE06 with the coupling was 0.2 eV narrower than measured on average, and it can be 1 eV narrower in an ionic crystal.", "Coordinates of k are in the reciprocal axes of the conventional cell.", "The remaining notes are on the crystal's structure and ground state.", "The ground state's two gaps alone don't show whether spin–orbit coupling has inverted the bands."], "values": {"band_gap_eV": 1.08, "gap_type": "indirect", "valence_top_at": "zone-boundary point k = (0, 0.5, 1)", "conduction_bottom_at": "Γ", "least_direct_gap_eV": 1.18, "least_direct_gap_at": "Γ", "band_gap_with_spin_orbit_eV": 0.73, "least_direct_gap_with_spin_orbit_eV": 0.78}, "structure": {"cell": {"a": 8.956, "c": 22.99}, "sites": [["Ba", "18e", 0.2909, 0, 0.25], ["Bi", "12c", 0, 0, 0.1431]], "relaxed_in": "r²SCAN+rVV10", "starting_structure": "a calculated one from the Alexandria database"}, "ground_state": {"method": "r²SCAN+rVV10", "program": "dft", "energy_above_hull_meV_per_atom": 108, "band_gap_eV": 0.9, "band_gap_with_spin_orbit_eV": 0.62, "magnetic_order": "none"}, "notes_on_the_results": {"notes": ["The remaining notes are on the crystal's structure and ground state.", "The crystal lies 108 meV per atom above another structure of this formula, one built by analogy with a form of Ba₃P₂, in space group I-42d."]}, "run_times": {"this_property": ["HSE06 single point with band energies, 2 runs (10 atoms): 18 s (16 k-points, bands at 3 k-points) and 38 s (3×3×3 k-mesh, bands at 4 k-points) on 16 vCPUs (Intel Xeon).", "HSE06+SOC single point with band energies (10 atoms, 3×3×3 k-mesh, bands at 1 k-point): 70 s on 32 vCPUs (AMD EPYC).", "Together these used 52 vCPU-minutes."]}}